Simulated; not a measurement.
{"formula": "K2Sm2NpSe6", "space_group": "C2/m", "property": "band gap", "method": {"name": "HSE06, without phonons or spin–orbit coupling", "program": "Our DFT code (and our DFT code for the ground state's spin–orbit coupling)", "known_error": "We have no test on such magnets, and in our tests on four magnetic dioxides of actinides HSE06 missed the measured gap by 0.3 eV on average."}, "notes": ["Whether the gap is direct is judged in the zone of the magnetic cell, which is twice as large as the crystal's primitive cell and folds its bands.", "Real 4f levels can lie within the gap, and absorb light below it.", "Spin–orbit coupling, which is left out, splits a partly filled f shell, and may change this gap markedly.", "The remaining notes are on the crystal's structure and ground state.", "Sm is calculated as trivalent, with its 4f electrons held in the core, so their moment and levels are left out. Its PAW file is pslibrary's, regenerated with an added f projector that was set by agreement with VASP.", "Sm's empty 4f level may really lie below the conduction band, and narrow the gap.", "A partly filled 5f shell has several states in r²SCAN, and a calculation can end in one that is up to 0.1 eV per atom above the lowest, with another gap and another ranking of the magnetic orders.", "The ground state's moments on neptunium are the spins alone, without the orbital moments that spin–orbit coupling brings. The real moments on neptunium, and their order, may be quite different, or they may vanish.", "r²SCAN puts the filled 5f levels of neptunium too high and the empty ones too low, so the real gap may be much wider than r²SCAN's.", "r²SCAN+rVV10 can choose the wrong magnetic order, or give one to a crystal that really has none."], "structure": {"cell": {"a": 7.288, "b": 12.571, "c": 8.038, "beta": 107.86}, "sites": [["K", "4g", 0, 0.1697, 0], ["Sm", "4h", 0, 0.3337, 0.5], ["Np", "2c", 0, 0, 0.5], ["Se", "4i", 0.2533, 0, 0.294], ["Se", "8j", 0.2321, 0.1624, 0.7066]], "relaxed_in": "r²SCAN+rVV10", "starting_structure": "a calculated one from the Alexandria database"}, "values": {"band_gap_eV": 2.46, "gap_type": "indirect, but nearly direct", "least_direct_gap_eV": 2.48, "band_gap_with_spin_orbit_eV": null}, "ground_state": {"method": "r²SCAN+rVV10", "program": "Our DFT code, and our DFT code for spin–orbit coupling", "energy_above_hull_meV_per_atom": 28, "band_gap_eV": 1.44, "band_gap_with_spin_orbit_eV": 1.26, "magnetic_order_without_4f_moments": "antiferromagnetic"}, "notes_on_the_results": {"notes": ["HSE06 with spin–orbit coupling isn't set up here for magnets. The change that the coupling makes in r²SCAN+rVV10 would leave a gap of 2.28 eV, but what it does to this partly filled shell there needn't hold in HSE06.", "The remaining notes are on the crystal's structure and ground state.", "The spins lie 7.3 Å or more apart and hardly couple, so they would be paramagnetic at all but the lowest temperatures.", "The earlier builds can't add it with PAW files that hold 4f electrons in the core. The runs started from the ground state's moments, but not from its filling of the f orbitals, and may have ended in another. The two runs' gaps are 1.33 eV with the coupling and 1.51 eV without it, and the gap that is given adds that change to the ground state's own. The run with the coupling was started afresh, and also from the state without it. The starts ended within 0.1 meV per atom of each other, and the first is given."]}, "run_times": {"this_property": ["Our DFT code, HSE06 single point with band energies, 2 runs (22 atoms, 12 k-points, bands at 6 k-points, spin-polarised): 17 to 18 min each on 32 vCPUs (Intel Xeon).", "Our DFT code, PBEsol+U single point, 2 runs (22 atoms, 4 k-points, spin-polarised): 34 to 92 s each on 4 vCPUs (Intel Xeon).", "Our DFT code, PBEsol+U single point (22 atoms, 4 k-points, spin-polarised): 76 s on 16 vCPUs (Intel Xeon).", "Our DFT code, PBEsol+U search for the lowest filling of the orbitals (22 atoms, 4 k-points, spin-polarised, light settings): 4.7 min on 4 vCPUs (Intel Xeon).", "Together these used 19 vCPU-hours."]}}